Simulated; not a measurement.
{"formula": "Zr3TaC2N2", "space_group": "R-3m", "property": "Bader charges", "method": {"name": "r²SCAN, with Bader's analysis of the density", "program": "our DFT code", "known_error": "In our tests on over 100 crystals, our DFT code's and VASP's mean charges of an element differed by 0.01 e in the median, and by about 0.3 e at most, in perchlorates, where our DFT code's match a calculation with all the electrons."}, "notes": ["Sites are numbered by element in the order of the structure's list, and are given only where an element's atoms differ by 0.05 e or more.", "A Bader charge is not an oxidation state: in a salt it's usually smaller, and in an alloy it also counts how the atoms share the space.", "Our own script averages the atoms' charges, and gives any maximum of the density on a bond between two like atoms of a non-metal or metalloid to those atoms.", "Electrons between the atoms, as in an electride, count as an atom's unless the density has a maximum there.", "The values leave out spin–orbit coupling."], "structure": {"cell": {"a": 3.241, "c": 31.767}, "sites": [["Zr", "3a", 0, 0, 0], ["Zr", "6c", 0, 0, 0.2482], ["Ta", "3b", 0, 0, 0.5], ["C", "6c", 0, 0, 0.1271], ["N", "6c", 0, 0, 0.3746]], "relaxed_in": "r²SCAN", "starting_structure": "a calculated one, made by putting other elements into a structure from the Materials Project or the Crystallography Open Database and relaxing it with the learned potential PET-OMat"}, "values": {"mean_charges_e": {"Zr": 2.01, "Ta": 1.99, "C": -2.06, "N": -1.94}, "charges_of_unlike_sites_e": {"Zr1": 2.04, "Zr2": 1.99}, "mean_basin_volumes_Å3": {"Zr": 11.3, "Ta": 11.2, "C": 12.8, "N": 12.8}}, "ground_state": {"method": "r²SCAN", "program": "our DFT code", "energy_above_hull_meV_per_atom": 0, "magnetic_order": "none"}, "run_times": {"this_property": ["Our DFT code, r²SCAN single point with Bader charges (8 atoms, 1,024 k-points): 15 s on 4 vCPUs (AMD EPYC)."]}}